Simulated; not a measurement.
{"formula": "La3YTi4O14", "space_group": "R-3m", "property": "electric field gradients and quadrupole couplings", "method": {"name": "r²SCAN", "program": "dft", "known_error": "In our tests on 74 crystals, 83 quadrupole couplings of various elements lay typically 10% from the measured ones, and within 25% four times in five, though small ones can be far off."}, "notes": ["The gradients are for atoms at rest. Vzz is the tensor's principal value of largest size. A coupling is the size of eQVzz/h, for the isotope's tabulated quadrupole moment Q (Stone, IAEA, INDC(NDS)-0833, 2021). A site's number counts its element's sites in the structure's order.", "The remaining notes are on the crystal's structure and ground state.", "In a wide-gap oxide of Ti, V, Nb, Ta, Mo or W, the gap in r²SCAN is typically 0 to 15% below the measured edge of absorption, by our tests."], "structure": {"cell": {"a": 7.314, "c": 17.926}, "sites": [["La", "9d", 0.5, 0, 0.5], ["Y", "3a", 0, 0, 0], ["Ti", "3b", 0, 0, 0.5], ["Ti", "9e", 0.5, 0, 0], ["O", "6c", 0, 0, 0.1188], ["O", "18h", 0.1321, 0.8679, 0.441], ["O", "18h", 0.134, 0.866, 0.6902]], "relaxed_in": "r²SCAN", "starting_structure": "a calculated one from the Materials Project"}, "values": {"sites": {"La": {"Vzz_1e21_V_per_m2": -18.0, "asymmetry": 0.11, "Vzz_axis": "towards a neighbouring O", "isotope": "139La", "quadrupole_coupling_size_MHz": 89.8, "highest_NQR_line_MHz": 19.2}, "Y": {"Vzz_1e21_V_per_m2": -20.2, "asymmetry": 0.0}, "Ti1": {"Vzz_1e21_V_per_m2": 2.3, "asymmetry": 0.0, "isotope": "49Ti", "quadrupole_coupling_size_MHz": 13.7, "highest_NQR_line_MHz": 2.94}, "Ti2": {"Vzz_1e21_V_per_m2": 2.54, "asymmetry": 0.25, "isotope": "49Ti", "quadrupole_coupling_size_MHz": 15.2, "highest_NQR_line_MHz": 3.24}, "O1": {"Vzz_1e21_V_per_m2": 0.26, "asymmetry": 0.0, "isotope": "17O", "quadrupole_coupling_size_MHz": 0.16, "highest_NQR_line_MHz": 0.048}, "O2": {"Vzz_1e21_V_per_m2": -1.23, "asymmetry": 0.34, "isotope": "17O", "quadrupole_coupling_size_MHz": 0.764, "highest_NQR_line_MHz": 0.224}, "O3": {"Vzz_1e21_V_per_m2": -0.97, "asymmetry": 0.02, "isotope": "17O", "quadrupole_coupling_size_MHz": 0.601, "highest_NQR_line_MHz": 0.18}}}, "ground_state": {"method": "r²SCAN", "program": "dft", "energy_above_hull_meV_per_atom": 50, "magnetic_order": "none"}, "notes_on_the_results": {"notes": ["Among the atoms of La, Vzz lies along 3 different directions."]}, "run_times": {"this_property": ["r²SCAN single point with electric field gradients (22 atoms, 5×5×5 k-mesh): 14 s on 4 vCPUs (AMD EPYC)."]}}